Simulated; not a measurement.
{"formula": "Ca2ZrSe4", "space_group": "Pbam", "property": "Bader charges", "method": {"name": "r²SCAN+rVV10, with Bader's analysis of the density", "program": "our DFT code", "known_error": "In our tests on over 100 crystals, our DFT code's and VASP's mean charges of an element differed by 0.01 e in the median, and by about 0.3 e at most, in perchlorates, where our DFT code's match a calculation with all the electrons."}, "notes": ["Sites are numbered by element in the order of the structure's list, and are given only where an element's atoms differ by 0.05 e or more.", "A Bader charge is not an oxidation state: in a salt it's usually smaller, and in an alloy it also counts how the atoms share the space.", "Our own script averages the atoms' charges, and gives any maximum of the density on a bond between two like atoms of a non-metal or metalloid to those atoms.", "The remaining notes are on the crystal's structure and ground state.", "The gap in r²SCAN+rVV10 is typically 20 to 30% too narrow, by our tests."], "values": {"mean_charges_e": {"Ca": 1.5, "Zr": 2.1, "Se": -1.28}, "charges_of_unlike_sites_e": {"Se1": -1.23, "Se2": -1.33}, "mean_basin_volumes_Å3": {"Ca": 14.1, "Zr": 13.6, "Se": 34.5}}, "structure": {"cell": {"a": 7.302, "b": 12.232, "c": 4.029}, "sites": [["Ca", "4g", 0.0992, 0.3171, 0], ["Zr", "2b", 0, 0, 0.5], ["Se", "4g", 0.2413, 0.046, 0], ["Se", "4h", 0.118, 0.794, 0.5]], "relaxed_in": "r²SCAN+rVV10", "starting_structure": "a calculated one from the Alexandria database"}, "ground_state": {"method": "r²SCAN+rVV10", "program": "our DFT code", "energy_above_hull_meV_per_atom": 53, "magnetic_order": "none"}, "run_times": {"this_property": ["Our DFT code, r²SCAN+rVV10 single point with Bader charges (14 atoms, 135 k-points): 14 s on 16 vCPUs (AMD EPYC)."]}}